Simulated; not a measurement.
{"formula": "LaIr6Ge3Si", "space_group": "P-6m2", "property": "optical response and colour of a metal", "method": {"name": "r²SCAN", "program": "dft", "known_error": "In our tests on 21 metals, its reflectance near 633 nm missed the measured one by 4 percentage points in the median, but by 19 to 28 in copper, TiN and AuAl₂, and in an earlier test by 38 in VN."}, "notes": ["The spectrum is that of independent particles, without local fields or spin–orbit coupling. The free electrons' damping isn't calculated, but taken as 0.1 eV. The transitions between bands are smeared by 0.1 eV, and their lifetimes, which would smooth peaks and dips, are left out.", "A reflectance is a flat surface's at normal incidence, and the colour is that of its mirror reflection in daylight. They and ε are means over polarisations. The film is free-standing and has that mean ε, and the sunlight is AM1.5G. The sphere is far smaller than the wavelength, and a value for a range is a mean over photon energy.", "r²SCAN misplaces the f levels of La, so the transitions from or to them are unreliable.", "The lowest plasmon is taken as the first energy at which ε₁ rises through zero with an ε₂ under 2, or under 5 if that zero is sharp. The strongest peak of energy loss can lie far higher. Over 8 eV ε₁ often grazes zero, so the plasmon can be many eV wide, and another zero could have counted. Its energy hasn't been tested against measurement."], "structure": {"cell": {"a": 7.14, "c": 3.914}, "sites": [["La", "1a", 0, 0, 0], ["Ir", "3j", 0.5296, 0.4704, 0], ["Ir", "3k", 0.2038, 0.7962, 0.5], ["Ge", "3k", 0.803, 0.197, 0.5], ["Si", "1c", "1/3", "2/3", 0]], "relaxed_in": "r²SCAN", "starting_structure": "a calculated one from the Open Quantum Materials Database"}, "values": {"unscreened_plasma_energy_of_free_electrons_eV": 2.77, "least_unscreened_plasma_energy_over_polarisations_eV": 2.52, "polarisation_of_plasmon_and_onset": "along c", "lowest_plasmon_eV": 21.96, "interband_onset_eV": null, "reflectance_percent": {"450 nm": 47, "550 nm": 49, "633 nm": 48, "650 nm": 48}, "permittivity_at_633_nm": {"ε1": 12, "ε2": 20}, "interband_ε2": {"0.5 eV": 41, "0.75 eV": 31, "1 eV": 25, "1.25 eV": 26, "1.5 eV": 18, "2 eV": 20, "3 eV": 19, "5 eV": 11}, "colour_CIELAB": {"L*": 75, "a*": 0, "b*": 1, "C*": 1}, "sunlight_absorbed_by_an_opaque_piece_percent": 49, "daylight_through_a_10_nm_film_percent": 22, "width_of_hyperbolic_range_eV": 0.0, "absorption_of_a_small_sphere_in_water_um2_per_um3": {"400 to 700 nm": 10, "700 to 1350 nm": 4.9}, "mean_interband_ε2_from_800_to_2500_nm": 27}, "ground_state": {"method": "r²SCAN", "program": "dft", "energy_above_hull_meV_per_atom": 0, "magnetic_order": "none"}, "notes_on_the_results": {"notes": ["The free electrons' plasma energy is 2.77 eV (2.5 across c and 3.2 along c). The plasmon is given for light polarised along c, where the crystal conducts best. That polarisation's ε₁ first rises through zero at 0.68 eV, but with an ε₂ of 23 that is too damped to count as a plasmon. The lowest zero that is sharp, or has little loss, is the plasmon at 21.96 eV.", "For light polarised along c, the ε₂ of the transitions between bands is already over 1 at 0.3 eV, the lowest energy that is looked at, so no onset is given. A clear window, in which it stays under 1 just above the plasmon, is looked for only where the plasmon lies under 5 eV.", "The absorption of a small sphere of it in water has no strong, clear peak between 0.5 and 5 eV, but rises to 41 μm² per μm³ by 5 eV. The sphere's plasmon needs ε₁ near −3.5 and a small ε₂.", "From 5.37 eV to 6.27 eV, ε₁ is negative for one polarisation and positive for another, and that is the widest of several such stretches. But to count as hyperbolic it has to be larger in size than ε₂ in both, and no such range is 0.05 eV wide. Within that stretch it comes nearest at 5.80 eV, where ε is 1.5 + 9.8i across c and −0.82 + 9.3i along c."]}, "run_times": {"this_property": ["r²SCAN single point with independent-particle optics (11 atoms, 396 k-points, 175 bands, k·p interpolation between the k-points): 2.4 min on 4 vCPUs (AMD EPYC)."]}}